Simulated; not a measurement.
{"formula": "Hf7TiO16", "space_group": "P1", "property": "Raman spectrum", "method": {"name": "harmonic modes at Γ, from force constants, Born charges and Raman tensors by perturbation theory in r²SCAN, with Placzek's formula for a powder's areas at 532 nm and 300 K, off resonance", "program": "The DFT code, with our own scripts for the modes, their symmetries and their areas", "known_error": "In our tests on 40 insulators, half of 110 measured Raman lines were met within 1.4%, and nine in ten within 7%; the line of largest area was the one that is measured strongest in 8 of 10 crystals (whose spectra we took from memory), and no efficiency was set against a measured one."}, "notes": ["Strongest means of largest area. Widths aren't calculated, and a narrow line may stand taller.", "The values leave out spin–orbit coupling.", "The remaining notes are on the crystal's structure and ground state.", "In a wide-gap oxide of Ti, V, Nb, Ta, Mo or W, the gap in r²SCAN is typically 0 to 15% below the measured edge of absorption, by our tests."], "caution": "Some of these results are doubtful; see the notes after them.", "values": {"lines_allowed_by_symmetry": 69, "strongest_line_cm-1": 150, "strongest_line_percent_of_area": 6, "strongest_line_efficiency_1e-9_per_cm_per_sr": 66, "total_efficiency_1e-9_per_cm_per_sr": 1100, "lines": [{"frequency_cm-1": 96, "symmetry": "A", "area_percent_of_strongest": 3, "kinetic_energy_and_motion": "Hf 95%"}, {"frequency_cm-1": 102, "symmetry": "A", "area_percent_of_strongest": 12, "kinetic_energy_and_motion": "Hf 93%"}, {"frequency_cm-1": 104, "symmetry": "A", "area_percent_of_strongest": 12, "kinetic_energy_and_motion": "Hf 96%"}, {"frequency_cm-1": 105, "symmetry": "A", "area_percent_of_strongest": 17, "kinetic_energy_and_motion": "Hf 85%"}, {"frequency_cm-1": 108, "symmetry": "A", "area_percent_of_strongest": 52, "kinetic_energy_and_motion": "Hf 82%, O 18%"}, {"frequency_cm-1": 116, "symmetry": "A", "area_percent_of_strongest": 4, "kinetic_energy_and_motion": "Hf 96%"}, {"frequency_cm-1": 118, "symmetry": "A", "area_percent_of_strongest": 92, "kinetic_energy_and_motion": "Hf 76%, O 24%"}, {"frequency_cm-1": 120, "symmetry": "A", "area_percent_of_strongest": 44, "kinetic_energy_and_motion": "Hf 86%"}, {"frequency_cm-1": 122, "symmetry": "A", "area_percent_of_strongest": 26, "kinetic_energy_and_motion": "Hf 89%"}, {"frequency_cm-1": 124, "symmetry": "A", "area_percent_of_strongest": 69, "kinetic_energy_and_motion": "Hf 87%"}, {"frequency_cm-1": 131, "symmetry": "A", "area_percent_of_strongest": 11, "kinetic_energy_and_motion": "Hf 96%"}, {"frequency_cm-1": 141, "symmetry": "A", "area_percent_of_strongest": 35, "kinetic_energy_and_motion": "Hf 94%"}, {"frequency_cm-1": 150, "symmetry": "A", "area_percent_of_strongest": 100, "kinetic_energy_and_motion": "Hf 48%, O 44%"}, {"frequency_cm-1": 153, "symmetry": "A", "area_percent_of_strongest": 50, "kinetic_energy_and_motion": "Hf 73%"}, {"frequency_cm-1": 169, "symmetry": "A", "area_percent_of_strongest": 63, "kinetic_energy_and_motion": "Hf 79%"}, {"frequency_cm-1": 203, "symmetry": "A", "area_percent_of_strongest": 44, "kinetic_energy_and_motion": "O 66%, Hf 32%"}, {"frequency_cm-1": 223, "symmetry": "A", "area_percent_of_strongest": 12, "kinetic_energy_and_motion": "Hf 74%, O 25%"}, {"frequency_cm-1": 227, "symmetry": "A", "area_percent_of_strongest": 4, "kinetic_energy_and_motion": "Hf 73%, O 24%"}, {"frequency_cm-1": 230, "symmetry": "A", "area_percent_of_strongest": 12, "kinetic_energy_and_motion": "Hf 75%, O 23%"}, {"frequency_cm-1": 235, "symmetry": "A", "area_percent_of_strongest": 13, "kinetic_energy_and_motion": "Hf 54%, O 38%"}, {"frequency_cm-1": 245, "symmetry": "A", "area_percent_of_strongest": 19, "kinetic_energy_and_motion": "Hf 43%, O 43%"}, {"frequency_cm-1": 260, "symmetry": "A", "area_percent_of_strongest": 17, "kinetic_energy_and_motion": "O 71%, Hf 25%"}, {"frequency_cm-1": 268, "symmetry": "A", "area_percent_of_strongest": 16, "kinetic_energy_and_motion": "O 75%, Hf 20%"}, {"frequency_cm-1": 276, "symmetry": "A", "area_percent_of_strongest": 14, "kinetic_energy_and_motion": "O 64%, Ti 21%"}, {"frequency_cm-1": 284, "symmetry": "A", "area_percent_of_strongest": 19, "kinetic_energy_and_motion": "O 78%"}, {"frequency_cm-1": 294, "symmetry": "A", "area_percent_of_strongest": 10, "kinetic_energy_and_motion": "O 82%"}, {"frequency_cm-1": 296, "symmetry": "A", "area_percent_of_strongest": 6, "kinetic_energy_and_motion": "O 88%"}, {"frequency_cm-1": 305, "symmetry": "A", "area_percent_of_strongest": 35, "kinetic_energy_and_motion": "O 83%"}, {"frequency_cm-1": 308, "symmetry": "A", "area_percent_of_strongest": 28, "kinetic_energy_and_motion": "O 72%, Ti 16%"}, {"frequency_cm-1": 315, "symmetry": "A", "area_percent_of_strongest": 19, "kinetic_energy_and_motion": "O 83%"}, {"frequency_cm-1": 328, "symmetry": "A", "area_percent_of_strongest": 27, "kinetic_energy_and_motion": "O 71%, Hf 16%"}, {"frequency_cm-1": 336, "symmetry": "A", "area_percent_of_strongest": 31, "kinetic_energy_and_motion": "O 91%"}, {"frequency_cm-1": 339, "symmetry": "A", "area_percent_of_strongest": 44, "kinetic_energy_and_motion": "O 65%, Ti 20%"}, {"frequency_cm-1": 366, "symmetry": "A", "area_percent_of_strongest": 36, "kinetic_energy_and_motion": "O 91%"}, {"frequency_cm-1": 373, "symmetry": "A", "area_percent_of_strongest": 19, "kinetic_energy_and_motion": "O 92%"}, {"frequency_cm-1": 380, "symmetry": "A", "area_percent_of_strongest": 53, "kinetic_energy_and_motion": "O 93%"}, {"frequency_cm-1": 382, "symmetry": "A", "area_percent_of_strongest": 19, "kinetic_energy_and_motion": "O 92%"}, {"frequency_cm-1": 385, "symmetry": "A", "area_percent_of_strongest": 33, "kinetic_energy_and_motion": "O 94%"}, {"frequency_cm-1": 396, "symmetry": "A", "area_percent_of_strongest": 18, "kinetic_energy_and_motion": "O 90%"}, {"frequency_cm-1": 400, "symmetry": "A", "area_percent_of_strongest": 21, "kinetic_energy_and_motion": "O 96%"}, {"frequency_cm-1": 419, "symmetry": "A", "area_percent_of_strongest": 18, "kinetic_energy_and_motion": "O 91%"}, {"frequency_cm-1": 451, "symmetry": "A", "area_percent_of_strongest": 47, "kinetic_energy_and_motion": "O 97%"}, {"frequency_cm-1": 462, "symmetry": "A", "area_percent_of_strongest": 9, "kinetic_energy_and_motion": "O 97%"}, {"frequency_cm-1": 470, "symmetry": "A", "area_percent_of_strongest": 6, "kinetic_energy_and_motion": "O 95%"}, {"frequency_cm-1": 472, "symmetry": "A", "area_percent_of_strongest": 7, "kinetic_energy_and_motion": "O 97%"}, {"frequency_cm-1": 475, "symmetry": "A", "area_percent_of_strongest": 22, "kinetic_energy_and_motion": "O 92%"}, {"frequency_cm-1": 487, "symmetry": "A", "area_percent_of_strongest": 17, "kinetic_energy_and_motion": "O 99%"}, {"frequency_cm-1": 494, "symmetry": "A", "area_percent_of_strongest": 12, "kinetic_energy_and_motion": "O 98%"}, {"frequency_cm-1": 502, "symmetry": "A", "area_percent_of_strongest": 5, "kinetic_energy_and_motion": "O 96%"}, {"frequency_cm-1": 508, "symmetry": "A", "area_percent_of_strongest": 3, "kinetic_energy_and_motion": "O 96%"}, {"frequency_cm-1": 511, "symmetry": "A", "area_percent_of_strongest": 7, "kinetic_energy_and_motion": "O 95%"}, {"frequency_cm-1": 522, "symmetry": "A", "area_percent_of_strongest": 3, "kinetic_energy_and_motion": "O 95%"}, {"frequency_cm-1": 534, "symmetry": "A", "area_percent_of_strongest": 8, "kinetic_energy_and_motion": "O 98%"}, {"frequency_cm-1": 538, "symmetry": "A", "area_percent_of_strongest": 15, "kinetic_energy_and_motion": "O 96%"}, {"frequency_cm-1": 547, "symmetry": "A", "area_percent_of_strongest": 8, "kinetic_energy_and_motion": "O 96%"}, {"frequency_cm-1": 560, "symmetry": "A", "area_percent_of_strongest": 19, "kinetic_energy_and_motion": "O 98%"}, {"frequency_cm-1": 563, "symmetry": "A", "area_percent_of_strongest": 26, "kinetic_energy_and_motion": "O 97%"}, {"frequency_cm-1": 564, "symmetry": "A", "area_percent_of_strongest": 14, "kinetic_energy_and_motion": "O 97%"}, {"frequency_cm-1": 589, "symmetry": "A", "area_percent_of_strongest": 18, "kinetic_energy_and_motion": "O 99%"}, {"frequency_cm-1": 601, "symmetry": "A", "area_percent_of_strongest": 33, "kinetic_energy_and_motion": "O 99%"}, {"frequency_cm-1": 646, "symmetry": "A", "area_percent_of_strongest": 44, "kinetic_energy_and_motion": "O 98%"}, {"frequency_cm-1": 661, "symmetry": "A", "area_percent_of_strongest": 59, "kinetic_energy_and_motion": "O 99%"}, {"frequency_cm-1": 677, "symmetry": "A", "area_percent_of_strongest": 35, "kinetic_energy_and_motion": "O 99%"}, {"frequency_cm-1": 696, "symmetry": "A", "area_percent_of_strongest": 27, "kinetic_energy_and_motion": "O 99%"}, {"frequency_cm-1": 705, "symmetry": "A", "area_percent_of_strongest": 18, "kinetic_energy_and_motion": "O 99%"}, {"frequency_cm-1": 706, "symmetry": "A", "area_percent_of_strongest": 13, "kinetic_energy_and_motion": "O 99%"}, {"frequency_cm-1": 716, "symmetry": "A", "area_percent_of_strongest": 18, "kinetic_energy_and_motion": "O 98%"}, {"frequency_cm-1": 719, "symmetry": "A", "area_percent_of_strongest": 20, "kinetic_energy_and_motion": "O 98%"}, {"frequency_cm-1": 752, "symmetry": "A", "area_percent_of_strongest": 11, "kinetic_energy_and_motion": "O 99%"}], "optical_modes_by_where_symmetry_allows_them": {"Raman and infrared": "69A"}, "mean_electronic_permittivity": 4.94}, "structure": {"cell": {"a": 7.06, "b": 7.124, "c": 7.235, "alpha": 118.87, "beta": 119.17, "gamma": 90.49}, "sites": [["Hf", "1a", 0, 0, 0], ["Hf", "1a", 0.0075, 0.5163, 0.0634], ["Hf", "1a", 0.0269, 0.5351, 0.5632], ["Hf", "1a", 0.4781, 0.4805, 0.4979], ["Hf", "1a", 0.4913, 0.5043, 0.9958], ["Hf", "1a", 0.5164, 0.0303, 0.5565], ["Hf", "1a", 0.9709, 0.9864, 0.4948], ["Ti", "1a", 0.5167, 0.0335, 0.071], ["O", "1a", 0.0901, 0.3517, 0.2545], ["O", "1a", 0.1578, 0.5201, 0.8902], ["O", "1a", 0.1704, 0.915, 0.8098], ["O", "1a", 0.2937, 0.1664, 0.6597], ["O", "1a", 0.3516, 0.706, 0.3921], ["O", "1a", 0.3646, 0.1249, 0.3001], ["O", "1a", 0.3793, 0.6273, 0.7487], ["O", "1a", 0.4819, 0.3355, 0.1593], ["O", "1a", 0.5891, 0.8594, 0.2433], ["O", "1a", 0.6491, 0.0246, 0.9026], ["O", "1a", 0.6568, 0.4096, 0.7998], ["O", "1a", 0.8001, 0.6686, 0.6678], ["O", "1a", 0.8363, 0.2129, 0.3938], ["O", "1a", 0.8638, 0.6293, 0.3029], ["O", "1a", 0.8755, 0.1294, 0.7555], ["O", "1a", 0.9851, 0.8443, 0.1669]], "relaxed_in": "r²SCAN", "starting_structure": "an ordered model of a disordered alloy, made by putting other elements into a structure from the Materials Project or the Crystallography Open Database and relaxing it with the learned potential PET-OMat"}, "ground_state": {"method": "r²SCAN", "program": "dft", "energy_above_hull_meV_per_atom": 38, "magnetic_order": "none"}, "notes_on_the_results": {"notes": ["The line at 118 cm⁻¹ is 92% as strong as the strongest, so a small error could make them change places.", "In the vibration at 150 cm⁻¹, with the largest move of an atom taken as 0.1 Å, the first-order changes of length include −0.01 to +0.08 Å for Ti–O (1.84 to 2.06 Å long, and changing most at 1.98) and −0.09 to +0.06 Å for Hf–O (2.01 to 2.33 Å long, and changing most at 2.33).", "Polar modes are given at their transverse frequencies, with only the Raman area that is scattered within about 15 cm⁻¹ of those. Their longitudinal and oblique waves scatter at other frequencies, up to 801 cm⁻¹, and are left out of the lines, the total and the shares.", "A separate calculation of its harmonic spectrum, by frozen waves, found no imaginary mode at its own wavevectors."]}, "run_times": {"this_property": ["r²SCAN DFPT Γ-point phonons, permittivity and Born charges with their ground state (24 atoms, 48 k-points, further k-points of its own for the field's response): 3.3 min on 16 vCPUs (AMD EPYC).", "r²SCAN DFPT Raman tensors and χ⁽²⁾ with their ground state (24 atoms, 3×3×3 k-mesh, further k-points of its own for the field's response): 10 s on one H100 GPU.", "Together these used 53 vCPU-minutes and 10 s of an H100."]}}